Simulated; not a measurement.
{"formula": "KCuF3", "space_group": "I4/mcm", "property": "phonon spectrum", "method": {"name": "harmonic phonons by finite displacements in r²SCAN", "program": "The DFT code for the forces and phonopy 4.13 for the interpolation, with our own scripts for the force constants and sums", "known_error": "In our tests of r²SCAN on magnetic insulators, mostly with a U, the highest optical frequency at Γ, without any longitudinal shift, was typically 1% from the measured one and at worst 35% (17 crystals), and the entropy, which lacks the spins' part, up to 22% too low (4)."}, "notes": ["The force constants are from frozen waves at 4 distinct wavevectors, on a superlattice that is at least 11 Å across.", "The LO–TO splitting is from Born charges and ε∞ found by perturbation theory with PBEsol+U, on the crystal as relaxed in PBEsol+U, with a U of 7 eV on Cu, so the longitudinal modes and the highest frequency are less sure than the rest.", "The optical frequencies at Γ are without the shift of the longitudinal modes.", "The sums over the modes are given whether or not the crystal survives to each temperature, and leave out anharmonicity, thermal expansion and the spins' part.", "An instability between the calculated wavevectors could be missed, as could a weak one to a uniform strain.", "The Debye temperature is that of a Debye spectrum with the same mean frequency, and can lie far from the usual one, which rests on the sound waves.", "The dispersion's lines are in the reciprocal axes of the conventional cell, and run from Γ up to the wave that doubles the primitive cell. A point with * is interpolated, which is least sure for the lowest branches, and can make a real mode imaginary. At ζ = 0 the longitudinal modes have their shift for that direction.", "Wavevectors q are in the reciprocal axes of the conventional cell.", "The remaining notes are on the crystal's structure and ground state.", "r²SCAN can choose the wrong magnetic order, or give one to a crystal that really has none."], "caution": "The crystal's structure or ground state is in some doubt; see the notes after the results.", "structure": {"cell": {"a": 5.828, "c": 7.812}, "sites": [["K", "4a", 0, 0, 0.25], ["Cu", "4d", 0, 0.5, 0], ["F", "4b", 0, 0.5, 0.25], ["F", "8h", 0.2287, 0.7287, 0]], "relaxed_in": "r²SCAN", "starting_structure": "a measured one from the Crystallography Open Database"}, "values": {"has_imaginary_modes": false, "highest_frequency_cm-1": 558, "optical_frequencies_at_gamma_cm-1": [56, 56, 80, 126, 126, 127, 127, 129, 137, 164, 164, 185, 199, 199, 215, 239, 239, 239, 249, 249, 277, 292, 357, 487, 492, 492, 496], "highest_longitudinal_frequency_at_gamma_cm-1": 558, "frequencies_at_zone_boundary_cm-1": {"q = (1/2, 1/2, 0)": [61, 87, 88, 103, 105, 106, 116, 123, 126, 137, 152, 155, 162, 163, 164, 192, 196, 215, 222, 232, 238, 263, 274, 305, 306, 413, 470, 485, 493, 497], "q = (0, 0, 1)": [84, 100, 100, 106, 106, 109, 110, 112, 112, 135, 135, 157, 163, 163, 202, 210, 210, 215, 215, 222, 238, 243, 243, 333, 350, 441, 443, 483, 492, 492], "q = (1/2, 0, 1/2)": [84, 84, 89, 89, 117, 117, 121, 121, 134, 134, 140, 140, 158, 158, 172, 172, 212, 212, 228, 228, 244, 244, 276, 276, 383, 383, 451, 451, 520, 520]}, "dispersion_cm-1": {"(ζ, 0, 0)": {"ζ = 0": [0, 0, 0, 56, 56, 80, 126, 127, 127, 129, 137, 145, 164, 165, 185, 199, 215, 223, 239, 239, 249, 249, 277, 279, 292, 357, 487, 492, 496, 550], "ζ = 1/2*": [72, 78, 94, 99, 114, 115, 117, 118, 120, 121, 134, 143, 148, 169, 176, 190, 210, 219, 227, 229, 240, 241, 269, 310, 331, 410, 439, 485, 510, 513], "ζ = 1": [84, 100, 100, 106, 106, 109, 110, 112, 112, 135, 135, 157, 163, 163, 202, 210, 210, 215, 215, 222, 238, 243, 243, 333, 350, 441, 443, 483, 492, 492]}, "(ζ, ζ, 0)": {"ζ = 0": [0, 0, 0, 56, 56, 80, 126, 127, 127, 129, 137, 145, 164, 165, 185, 199, 215, 223, 239, 239, 249, 249, 277, 279, 292, 357, 487, 492, 496, 550], "ζ = 1/4*": [51, 58, 59, 96, 96, 109, 117, 119, 122, 126, 131, 150, 155, 167, 185, 187, 202, 223, 231, 236, 239, 256, 273, 297, 299, 391, 482, 486, 493, 523], "ζ = 1/2": [61, 87, 88, 103, 105, 106, 116, 123, 126, 137, 152, 155, 162, 163, 164, 192, 196, 215, 222, 232, 238, 263, 274, 305, 306, 413, 470, 485, 493, 497]}, "(0, 0, ζ)": {"ζ = 0": [0, 0, 0, 56, 56, 80, 126, 126, 127, 127, 137, 147, 164, 164, 185, 199, 199, 215, 239, 239, 249, 249, 277, 285, 292, 357, 492, 492, 496, 558], "ζ = 1/2*": [53, 53, 81, 106, 106, 110, 119, 119, 122, 122, 123, 160, 161, 161, 177, 202, 202, 226, 233, 233, 239, 244, 244, 299, 360, 371, 494, 494, 495, 504], "ζ = 1": [84, 100, 100, 106, 106, 109, 110, 112, 112, 135, 135, 157, 163, 163, 202, 210, 210, 215, 215, 222, 238, 243, 243, 333, 350, 441, 443, 483, 492, 492]}}, "density_of_states": {"bin_width_cm-1": 40, "percent_of_modes": [0, 4, 19, 20, 10, 15, 9, 3, 2, 3, 2, 4, 8, 1]}, "mean_frequency_cm-1": 221, "mean_frequency_by_element_cm-1": {"K": 124, "Cu": 222, "F": 253}, "debye_temperature_of_the_mean_frequency_K": 425, "widest_gap_cm-1": 0, "zero_point_energy_meV_per_atom": 41.2, "vibrational_free_energy_meV_per_atom": {"50 K": 41, "100 K": 38, "200 K": 23, "298 K": -3, "600 K": -121, "1000 K": -337}, "vibrational_entropy_J_per_K_mol_atoms": {"50 K": 2.4, "100 K": 8.8, "200 K": 20.4, "298 K": 28.8, "600 K": 45.2, "1000 K": 57.7}, "isochoric_heat_capacity_J_per_K_mol_atoms": {"50 K": 5.6, "100 K": 13.2, "200 K": 19.8, "298 K": 22.2, "600 K": 24.2, "1000 K": 24.7}, "isochoric_specific_heat_at_298_K_J_per_g_K": 0.696, "mean_on_site_force_constant_N_per_m": {"K": 38, "Cu": 247, "F": 92}, "rms_displacement_along_one_axis_at_298_K_Å": {"K": 0.124, "Cu": 0.084, "F": 0.128}, "rms_displacement_along_one_axis_at_0_K_Å": {"K": 0.061, "Cu": 0.041, "F": 0.069}, "rms_displacement_by_axis_at_298_K_Å": {"K": {"c": 0.119, "perpendicular to c": 0.126}, "Cu": {"c": 0.074, "perpendicular to c": 0.088}, "F": {"c": 0.123, "perpendicular to c": 0.131}}}, "ground_state": {"method": "r²SCAN", "program": "dft", "energy_above_hull_meV_per_atom": 0, "magnetic_order": "antiferromagnetic"}, "notes_on_the_results": {"notes": ["The zone's boundary is listed only where a wave doubles the cell. The softest mode there has 100% of its kinetic energy on F. F moves furthest.", "The spectrum has no gap wider than 6 cm⁻¹.", "The forces are those of its calculated antiferromagnetic order at 0 K.", "The remaining notes are on the crystal's structure and ground state.", "Without a U, the gap in r²SCAN of a compound with moments on an open d shell can be several times too narrow."]}, "run_times": {"this_property": ["r²SCAN single point (20 atoms, 108 k-points, spin-polarised): 26 s on 4 vCPUs (AMD EPYC).", "r²SCAN single point, 25 runs (spin-polarised): from 14 s (20 atoms, 108 k-points) to 67 s (40 atoms, 54 k-points) on 16 vCPUs, summing to 15 min.", "PBEsol+U single point, 5 runs (20 atoms, spin-polarised): from 7 s (36 k-points, light settings) to 19 s (150 k-points) on 4 vCPUs (AMD EPYC), summing to 53 s.", "PBEsol+U search for the lowest filling of the orbitals, 2 runs (20 atoms, 8 k-points, spin-polarised, light settings): 4 to 9 s each on 4 vCPUs (AMD EPYC).", "PBEsol+U relaxation (20 atoms, 36 k-points, spin-polarised, 6 steps): 24 s on 4 vCPUs (Intel Xeon).", "PBEsol+U single point with band energies, 2 runs (20 atoms, 150 k-points, spin-polarised): 17 s (bands at 45 k-points) and 26 s (bands at 17 k-points) on 16 vCPUs (Intel Xeon).", "PBEsol+U DFPT permittivity and Born charges with their ground state (20 atoms, 64 k-points, 64-point k-mesh for the field's response in a reduced basis, spin-polarised): 84 s on 16 vCPUs (AMD EPYC).", "phonopy, phonon spectrum and thermal properties from given force constants (10 atoms): 3 s on 4 vCPUs (AMD EPYC).", "phonopy, phonon density of states from given force constants (10 atoms): 3 s on 4 vCPUs (AMD EPYC).", "phonopy, phonon dispersion from given force constants (10 atoms): 2 s on 4 vCPUs (AMD EPYC).", "Together these used 4.8 vCPU-hours."]}}